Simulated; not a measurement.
{"property": "XPS core-level shifts at a defect", "host": "α-Al₂O₃", "formula": "Al2O3", "space_group": "R-3c", "defect": "C on a site of Al next to Ge on a site of Al", "symbol": "C_Al–Ge_Al(0)", "charge": 0, "series": ["Core-level shifts of C in α-Al₂O₃", "Core-level shifts of Ge in α-Al₂O₃", "Core-level shifts of the host's atoms around a guest on a site of Al next to Ge on a site of Al in α-Al₂O₃"], "method": "Every value is calculated by DFT, and not measured, in the plane-wave PAW program VASP 6.6.1. The cell has 190 sites, on a lattice from r²SCAN in our DFT code, with one mean-value k-point, a cutoff of 410 eV, a finer grid for the density than usual and the PAW files Al_GW, C, Ge_d_GW and O. The start is the lowest state of this charge in an earlier search of many sites, shapes and spins, in r²SCAN and HSE06. Its relaxation is in the meta-GGA r²SCAN, as a closed shell. That state's bonds, charges and core levels are used to choose at most three atoms, within 5.5 Å of the defect. On that structure, r²SCAN, the screened hybrid HSE06 and the GGA PBEsol give each one's binding energy as the difference of two total energies (ΔSCF), without and with a whole core hole. Its electron leaves the cell, the valence electrons relax, and the atoms and the other core electrons are held. The hole has no spin, and there is no spin–orbit coupling. Such an energy holds a constant of the PAW file, so only its shift is given, from a reference in the same supercell. Our own code aligns each cell with the perfect one by its far atoms' core levels, and takes out the potential of a charged defect's images, as Kumagai and Oba's point charges (Phys. Rev. B 89, 195205) in the crystal's calculated static permittivity. Bader charges are from critic2, with the smooth valence density summed in the whole density's basins, so they can differ from all-electron ones. The warm-ups start from neutral atoms' density, which in a charged cell draws a harmless warning from VASP's mixer (BRMIX).", "definitions": "A positive shift is to a higher binding energy. It's that between two peaks of one sample, with one Fermi level, in the limit of few defects. A defect that moves the Fermi level also moves all the peaks together, which isn't counted. A charged defect's own potential is counted, with no screening by free carriers or by a nearby defect of the other sign. The initial-state part is from the Kohn–Sham core level in the ground state, and the screening part is the rest, which is negative where the electrons screen the hole better than at the reference. The final state is the one that an SCF with a closed shell reached, and there are no satellites, widths or intensities. Few atoms lie beside a dilute defect, so a shift doesn't show that its peak could be seen. A small v is a vacancy.", "lab_check": "This method missed its lab check, whose mark was a mean miss of 25%. On 36 shifts of a host's atom with one or two known bonds changed, r²SCAN's mean miss was 0.63 eV, or 56% of the measured shifts' mean size (59% in HSE06 and 52% in PBEsol). Of the 34 that were measured at 0.3 eV or more, it gave 33 the right sign and 1 almost no shift, but it gave the smaller shift of Si–H in silicon the wrong sign. All are lines of O, C, Si, Ge or As, so no metal's line was checked, and none was measured at a lone defect in a bulk crystal. They are of the same bond at a surface, at an interface or in a film, where its strain, screening and charge differ. Our shift was too large in 13 of the 14 where our defect was charged (mostly O–H), and too small in 15 of the 22 where it was neutral. On 6 shifts between two forms of a guest, mostly in heavily doped or implanted samples, r²SCAN's mean miss was 2.55 eV (89%), with every sign right. Most of that miss is from two shifts in SiO₂ between forms of opposite charge, which it made about 2.5 times too large.", "known_error": "In our tests in r²SCAN, a cell about twice as large moved 35 shifts at 16 charged defects by a mean 0.02 eV (1.5% of their mean size) and at most 0.08, and 12 shifts at 6 neutral ones by a mean 0.04 eV (6%) and at most 0.15, at a deep defect in silicon. A cutoff of 600 eV with harder PAW files for the light elements moved 20 shifts by a mean 0.01 eV (0.7%). Like atoms' core levels in the perfect cells differ by up to 0.04 eV, and mostly by under 0.01, so a shift of under 0.1 eV means little. Searching 61 defects again, with three times the random moves, found a lower state at 7 of their 183 stable charges (4%).", "notes": ["In our tests on a few gas molecules, the frozen core of this PAW file for Al put two Al 2p shifts a mean 0.15 eV (12%) off all-electron ΔSCF's in PySCF."], "lines": [{"line": "C 1s", "atom": "C1", "which": "the defect's own C", "neighbours_in_r²SCAN": "3 O at 1.50 to 1.51 Å and 1 Al at 2.10 Å", "Bader_charge_in_r²SCAN_e": 0.81, "against": "the line of C_Al(+1) in the same crystal", "note": "With the hole in the reference the lowest empty level lies only 0.16 eV in r²SCAN and 0.13 eV in PBEsol above the highest filled one, at this k-point. So some charge may have fallen towards that hole, or another final state may lie close by, and this shift is less sure.", "shift_eV": {"r²SCAN": -4.37, "HSE06": -4.59, "PBEsol": -3.9}, "agreement_between_methods": "The three methods agree on the sign. They span 0.69 eV, or 16% of their mean size.", "parts_in_r²SCAN_eV": {"initial_state": -4.34, "screening": -0.03}, "alignment_and_images_included_in_r²SCAN_eV": -0.35, "reference_sites_in_r²SCAN": [{"neighbours": "3 O at 1.30 Å", "Bader_charge_e": 2.35}]}, {"line": "Ge 2p", "atom": "Ge2", "which": "the defect's own Ge", "neighbours_in_r²SCAN": "6 O at 1.86 to 1.94 Å", "Bader_charge_in_r²SCAN_e": 2.56, "against": "the line of Ge_Al(+1) in the same crystal", "shift_eV": {"r²SCAN": -1.04, "HSE06": -1.05, "PBEsol": -1.0}, "agreement_between_methods": "The three methods agree on the sign. They span 0.05 eV, or 5% of their mean size.", "parts_in_r²SCAN_eV": {"initial_state": -1.1, "screening": 0.06}, "alignment_and_images_included_in_r²SCAN_eV": -0.39, "reference_sites_in_r²SCAN": [{"neighbours": "6 O at 1.85 to 1.96 Å", "Bader_charge_e": 2.52}]}, {"line": "Al 2p", "atom": "Al12", "which": "the Al whose bonds the defect changes most, or one of several such, which is on or near a site of its own, 2.1 Å from the nearest part of the defect", "neighbours_in_r²SCAN": "6 O at 1.86 to 2.19 Å and 1 C at 2.10 Å", "Bader_charge_in_r²SCAN_e": 2.51, "against": "the line of Al in the perfect crystal", "shift_eV": {"r²SCAN": -0.16, "HSE06": -0.13, "PBEsol": -0.2}, "agreement_between_methods": "The three methods agree on the sign. They span 0.07 eV, or 43% of their mean size.", "parts_in_r²SCAN_eV": {"initial_state": -0.01, "screening": -0.15}, "alignment_and_images_included_in_r²SCAN_eV": -0.05, "reference_sites_in_r²SCAN": [{"neighbours": "6 O at 1.86 to 1.97 Å", "Bader_charge_e": 2.52}]}], "structure_in_r²SCAN": {"shape": "One C lies between the sites, with 3 O at 1.50 to 1.51 Å and 1 Al at 2.10 Å. One Ge lies on a 6-fold site of Al, with 6 O at 1.86 to 1.94 Å. A 6-fold site of Al is empty, 1.43 Å from the C and 2.48 Å from the Ge. Those two atoms are 3.92 Å apart.", "largest_force_eV_per_Å": 0.03, "triplet_above_the_closed_shell_at_this_structure_and_k_point_eV": 5.12, "nearest_and_most_shifted_atoms": {"columns": "atom, x, y and z (Å from the defect's middle), Bader charge (e), and initial-state shift (eV; Al 2p, C 1s, Ge 2p and O 1s) from its own site in the perfect crystal, or for one of the defect's own atoms from its reference", "rows": ["C1 0.001 -0.001 1.785 +0.81 -4.34", "Ge2 0.001 0.001 -2.134 +2.56 -1.10", "O3 0.647 1.267 1.296 -1.40 +1.21", "O4 0.775 -1.195 1.296 -1.40 +1.21", "O5 -1.421 -0.074 1.297 -1.40 +1.21", "O6 -0.789 1.324 -1.102 -1.53 -0.38", "O7 1.542 0.021 -1.102 -1.53 -0.38", "O8 -0.752 -1.346 -1.102 -1.53 -0.38", "O9 0.913 1.373 -3.158 -1.56 +0.26", "O10 -1.646 0.103 -3.158 -1.56 +0.26", "O11 0.733 -1.478 -3.158 -1.56 +0.26", "Al12 0.001 0.000 3.887 +2.51 -0.01", "O13 1.808 0.097 3.444 -1.68 -0.10", "O14 -0.819 -1.614 3.443 -1.68 -0.10", "O15 -0.988 1.517 3.444 -1.68 -0.10", "Al16 -2.263 -1.358 -0.153 +2.52 +0.13", "O17 0.732 1.280 5.508 -1.67 -0.32", "O18 -1.475 -0.007 5.508 -1.67 -0.33"]}, "references": {"C_Al(+1)": "One C lies 0.86 Å from a 6-fold site of Al, with 3 O at 1.30 Å.", "Ge_Al(+1)": "One Ge lies on a 6-fold site of Al, with 6 O at 1.85 to 1.96 Å."}, "primitive_cell_Å": ["-4.7596 0.0000 0.0000", "2.3798 -4.1219 0.0000", "-2.3798 1.3740 4.3321"], "supercell_matrix": [[-2, -3, -1], [0, 2, -1], [3, 0, -1]], "nearest_image_Å": 12.7}, "run_times": ["r²SCAN relaxation in VASP, with core levels and a triplet's single point, 3 runs (190 atoms): 1,007 to 1,253 s each on 16 vCPUs (AMD EPYC).", "r²SCAN relaxation of the perfect cell in VASP, with core levels (190 atoms): 185 s on 16 vCPUs (Intel Xeon).", "r²SCAN single point in VASP, and its Bader charges in critic2, 4 runs (190 atoms): 328 to 457 s each on 16 vCPUs (AMD EPYC, Intel Xeon).", "r²SCAN single points without a core hole and with each, in VASP, from a semilocal warm-up, 5 runs (190 atoms): 386 to 685 s each on 16 vCPUs (AMD EPYC).", "HSE06 single point without a core hole, in VASP, from a semilocal warm-up, 4 runs (190 atoms): 898 to 1,211 s each on 16 vCPUs (AMD EPYC, Intel Xeon).", "HSE06 single point with a core hole, in VASP, from a semilocal warm-up, 7 runs (190 atoms): 964 to 1,504 s each on 16 vCPUs (AMD EPYC, Intel Xeon).", "PBEsol single points without a core hole and with each, in VASP, from a semilocal warm-up, 5 runs (190 atoms): 163 to 467 s each on 16 vCPUs (AMD EPYC, Intel Xeon).", "PBEsol single point without a core hole, in VASP, from a semilocal warm-up (190 atoms): 137 s on 16 vCPUs (AMD EPYC)."]}